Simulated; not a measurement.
{"formula": "ThPa4O10", "space_group": "R-3m", "property": "magnetic ground state among collinear orders", "method": {"name": "r²SCAN", "program": "dft", "known_error": "On compounds of Ce, Yb and the actinides in our tests, it told rightly whether a magnet has a net moment or is an antiferromagnet in 29 of 41, and gave moments to 30 of 43 that have no magnetic order. Its competing phases and elements may have used any of our builds. Put on one zero, their energies agreed within 0.13 meV per atom in nine of ten, but about one magnetic run in fifty ended in another state."}, "notes": ["The moments are spins alone, and a site's is that within a sphere whose radius is about 0.4 of its atom's shortest bond.", "A label such as Pa1 counts that element's sites, in the structure's order.", "The values with spin–orbit coupling rest on a further run, with no atom moved and the spins started along c. All the others leave it out.", "Few compounds of Pa have been made, so a missing competing phase is likelier than usual.", "A partly filled 5f shell has several states in r²SCAN, and a calculation can end in one that is up to 0.1 eV per atom above the lowest, with another gap and another ranking of the magnetic orders.", "The moments on protactinium are the spins alone, without the orbital moment, which opposes the spin and is usually as large or larger. The real moments on protactinium, and their order, may be quite different, or they may vanish.", "r²SCAN can give a metal moments that are too large, or that the real one lacks, and can choose the wrong order."], "caution": "Some of these results are doubtful; see the notes after them.", "values": {"magnetic_order": "antiferromagnetic", "kind_of_order_is_decided_in_this_method": true, "net_moment_μB_per_formula_unit": 0.0, "site_moments_μB": {"Th": [0.03, -0.03], "Pa1": [0.5, -0.5], "Pa2": [0.66, -0.66]}, "with_spin_orbit": {"sizes_of_spin_moments_μB": {"Pa": {"from": 0.16, "to": 0.43}}}, "without_it_on_the_same_k_points": {"sizes_of_spin_moments_μB": {"Pa": {"from": 0.49, "to": 0.65}}}, "list_of_orders": [{"order": "spins opposed in all of the Pa1–Pa2 pairs at 3.84 Å, none of the Pa1–Pa1 pairs at 3.85 Å, none at 3.87 Å, none of the Pa2–Pa2 pairs at 3.87 Å and none at 6.84 Å (0.4 μB on Pa)", "energy_meV_per_magnetic_atom": 0}, {"order": "the ground state's order (spins opposed in none of the Pa1–Pa2 pairs at 3.84 Å, all of the Pa1–Pa1 pairs at 3.85 Å, none at 3.87 Å, none of the Pa2–Pa2 pairs at 3.87 Å and none at 6.84 Å)", "energy_meV_per_magnetic_atom": 0.3}, {"order": "spins opposed in all of the Pa1–Pa2 pairs at 3.84 Å, none of the Pa1–Pa1 pairs at 3.85 Å, none at 3.87 Å, none of the Pa2–Pa2 pairs at 3.87 Å and all at 6.84 Å (0.4 μB on Pa)", "energy_meV_per_magnetic_atom": 0.6}]}, "structure": {"cell": {"a": 3.877, "c": 47.501}, "sites": [["Th", "3a", 0, 0, 0], ["Pa", "6c", 0, 0, 0.1993], ["Pa", "6c", 0, 0, 0.4011], ["O", "6c", 0, 0, 0.0517], ["O", "6c", 0, 0, 0.1498], ["O", "6c", 0, 0, 0.2488], ["O", "6c", 0, 0, 0.3512], ["O", "6c", 0, 0, 0.4502]], "relaxed_in": "r²SCAN", "starting_structure": "a calculated one from the Alexandria database"}, "ground_state": {"method": "r²SCAN", "program": "dft", "energy_above_hull_meV_per_atom": 10}, "notes_on_the_results": {"notes": ["By their coarse meshes of k-points, the list's energies can be several meV off.", "Spins are opposed in all of the Pa1–Pa1 pairs at 3.83 Å and in none of the Pa1–Pa2 pairs at 3.86 Å.", "This is the lowest state found from 19 collinear starts. The list's distances and energies, per Pa, are from rougher runs with fewer k-points, on the structure relaxed from parallel spins. With the two compared states relaxed and with the full k-points, this state lies 8.9 meV per Pa below the state that parallel spins led to. The order that is lowest in the list ends 8.9 meV per Pa above this one. Some spins of a parallel start turned over by themselves, so there is no relaxed parallel state to compare with. The list leaves out further states, from +0.6 up.", "r²SCAN puts the filled 5f levels of protactinium too high and the empty ones too low, which can close a gap. Such salts are usually insulators, so the real crystal may well have a gap.", "Spin–orbit coupling takes the ground state's density of states at the Fermi level from 0.34 to 0.67 per eV per atom. So large a change may come from a sharp peak, and is then unreliable."]}}